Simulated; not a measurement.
{"series": "A free film of a compound in the phase polar orthorhombic (Pca2₁) with (101) faces, 8 layers of cations thick, at its crystal's own lattice, with 1 × (3 O replaced by 2 N) on each face of the cell", "what_changes": "the compound", "about": "These values are gathered from the members' own records, and the series may have further members that aren't given here. A pair of members is compared in the methods that have both. The methods disagree on it if two put it in opposite orders, each by more than any stated margin, and it's otherwise too close to tell if one is within that margin. Signs are counted likewise. A percentage is null where the mean size is within the margin. Agreement between methods doesn't show that they're right.", "quantities": [{"quantity": "the film's energy over the compound's usual crystal, against free NH3 and H2O at 0 K, in meV per cation", "methods_and_checks": ["Single points, in VASP unless another code is named, on r²SCAN+rVV10 structures that the learned potential PET-MAD searched, at 0 K with static nuclei. One-shot HSE06 is HSE06's energy and levels on r²SCAN+rVV10's orbitals, without self-consistency. It hasn't been checked against measurements. A search with twice the effort, from another seed, found a lower form, by over 0.02 J/m², in 3 of 34 films with an ending or moved ions that keep their phase. The largest gain was 0.09 J/m², or 8% of their mean surface energy. The records give the forms so found, but a film with no such start may have missed as much."], "members": [{"member": "HfO2", "note": "It has left its phase, as it was cut. The bare film that its change counts from is only metastable, 0.27 J/m² over one that has left the phase, in r²SCAN+rVV10.", "r²SCAN+rVV10": 1224.8, "r²SCAN": 1143.1, "PBEsol": 1052.7, "LDA": 1178.7, "one-shot HSE06": 1038.9, "HSE06": 1036.6}, {"member": "ZrO2", "note": "It has left its phase, as it was cut. The bare film that its change counts from is only metastable, 0.24 J/m² over one that has left the phase, in r²SCAN+rVV10.", "r²SCAN+rVV10": 1165.1, "r²SCAN": 1090.3, "PBEsol": 1012.4, "LDA": 1135.2, "one-shot HSE06": 1009.8, "HSE06": 1011.2}, {"member": "Hf0.5Zr0.5O2", "note": "It has left its phase, as it was cut. The bare film that its change counts from is only metastable, 0.21 J/m² over one that has left the phase, in r²SCAN+rVV10.", "r²SCAN+rVV10": 1198.2, "r²SCAN": 1119.4, "PBEsol": 1036.5, "LDA": 1162.0, "one-shot HSE06": 1026.6, "HSE06": 1026.2}], "agreement": {"margin": 3.0, "all methods": {"on_each_member's_sign": {"agree": 3, "disagree": 0}, "on_each_pair's_order": {"agree": 3, "disagree": 0}}, "r²SCAN against r²SCAN+rVV10": {"on_each_member's_sign": {"agree": 3, "disagree": 0}, "on_each_pair's_order": {"agree": 3, "disagree": 0}, "mean_difference": -78.4, "mean_absolute_difference_as_percent_of_the_mean_size": 6.6, "mean_absolute_difference_in_changes_between_members_as_percent_of_their_mean_size": 11.6}, "PBEsol against r²SCAN+rVV10": {"on_each_member's_sign": {"agree": 3, "disagree": 0}, "on_each_pair's_order": {"agree": 3, "disagree": 0}, "mean_difference": -162.0, "mean_absolute_difference_as_percent_of_the_mean_size": 13.6, "mean_absolute_difference_in_changes_between_members_as_percent_of_their_mean_size": 32.5}, "LDA against r²SCAN+rVV10": {"on_each_member's_sign": {"agree": 3, "disagree": 0}, "on_each_pair's_order": {"agree": 3, "disagree": 0}, "mean_difference": -37.4, "mean_absolute_difference_as_percent_of_the_mean_size": 3.1, "mean_absolute_difference_in_changes_between_members_as_percent_of_their_mean_size": 27.1}, "one-shot HSE06 against r²SCAN+rVV10": {"on_each_member's_sign": {"agree": 3, "disagree": 0}, "on_each_pair's_order": {"agree": 3, "disagree": 0}, "mean_difference": -171.0, "mean_absolute_difference_as_percent_of_the_mean_size": 14.3, "mean_absolute_difference_in_changes_between_members_as_percent_of_their_mean_size": 51.3}, "HSE06 against r²SCAN+rVV10": {"on_each_member's_sign": {"agree": 3, "disagree": 0}, "on_each_pair's_order": {"agree": 3, "disagree": 0}, "mean_difference": -171.0, "mean_absolute_difference_as_percent_of_the_mean_size": 14.3, "mean_absolute_difference_in_changes_between_members_as_percent_of_their_mean_size": 57.5}}}, {"quantity": "the film's gap, in eV", "methods_and_checks": ["Single points, in VASP unless another code is named, on r²SCAN+rVV10 structures that the learned potential PET-MAD searched, at 0 K with static nuclei. One-shot HSE06 is HSE06's energy and levels on r²SCAN+rVV10's orbitals, without self-consistency. The crystals' ionisation energies in HSE06, one-shot or self-consistent, against 9 from photoemission on oxides and GaN: 7% off on average (our mark is 10%), and 3 are too large in size; the changes between them are 71% off (mark 50%), and 24 of 27 go the right way. This missed our marks. A search with twice the effort, from another seed, found a lower form, by over 0.02 J/m², in 3 of 34 films with an ending or moved ions that keep their phase. The largest gain was 0.09 J/m², or 8% of their mean surface energy. The records give the forms so found, but a film with no such start may have missed as much. One-shot gaps are wider than self-consistent ones by 10% in TiO2, 32% in CeO2, and within 5% of them in our other compounds that had both."], "members": [{"member": "HfO2", "note": "It has left its phase, as it was cut. The bare film that its change counts from is only metastable, 0.27 J/m² over one that has left the phase, in r²SCAN+rVV10.", "r²SCAN+rVV10": 4.01, "one-shot HSE06": 4.86, "HSE06": 4.74}, {"member": "ZrO2", "note": "It has left its phase, as it was cut. The bare film that its change counts from is only metastable, 0.24 J/m² over one that has left the phase, in r²SCAN+rVV10.", "r²SCAN+rVV10": 3.82, "one-shot HSE06": 4.84, "HSE06": 4.7}, {"member": "Hf0.5Zr0.5O2", "note": "It has left its phase, as it was cut. The bare film that its change counts from is only metastable, 0.21 J/m² over one that has left the phase, in r²SCAN+rVV10.", "r²SCAN+rVV10": 3.83, "one-shot HSE06": 4.8, "HSE06": 4.68}], "agreement": {"margin": 0.05, "all methods": {"on_each_member's_sign": {"agree": 3, "disagree": 0}, "on_each_pair's_order": {"agree": 1, "disagree": 0, "too_close_to_tell": 2}}, "one-shot HSE06 against r²SCAN+rVV10": {"on_each_member's_sign": {"agree": 3, "disagree": 0}, "on_each_pair's_order": {"agree": 1, "disagree": 0, "too_close_to_tell": 2}, "mean_difference": 0.947, "mean_absolute_difference_as_percent_of_the_mean_size": 24.4, "mean_absolute_difference_in_changes_between_members_as_percent_of_their_mean_size": 89.5}, "HSE06 against r²SCAN+rVV10": {"on_each_member's_sign": {"agree": 3, "disagree": 0}, "on_each_pair's_order": {"agree": 1, "disagree": 0, "too_close_to_tell": 2}, "mean_difference": 0.82, "mean_absolute_difference_as_percent_of_the_mean_size": 21.1, "mean_absolute_difference_in_changes_between_members_as_percent_of_their_mean_size": 78.9}}}, {"quantity": "the energy of the change from the bare film, against free NH3 and H2O at 0 K, in eV for each (3 O replaced by 2 N)", "methods_and_checks": ["Single points, in VASP unless another code is named, on r²SCAN+rVV10 structures that the learned potential PET-MAD searched, at 0 K with static nuclei. One-shot HSE06 is HSE06's energy and levels on r²SCAN+rVV10's orbitals, without self-consistency. It hasn't been checked against measurements. A search with twice the effort, from another seed, found a lower form, by over 0.02 J/m², in 3 of 34 films with an ending or moved ions that keep their phase. The largest gain was 0.09 J/m², or 8% of their mean surface energy. The records give the forms so found, but a film with no such start may have missed as much."], "members": [{"member": "HfO2", "note": "It has left its phase, as it was cut. The bare film that its change counts from is only metastable, 0.27 J/m² over one that has left the phase, in r²SCAN+rVV10.", "r²SCAN+rVV10": 4.057, "r²SCAN": 3.885, "PBEsol": 3.467, "LDA": 4.029, "one-shot HSE06": 3.349, "HSE06": 3.344}, {"member": "ZrO2", "note": "It has left its phase, as it was cut. The bare film that its change counts from is only metastable, 0.24 J/m² over one that has left the phase, in r²SCAN+rVV10.", "r²SCAN+rVV10": 4.083, "r²SCAN": 3.923, "PBEsol": 3.552, "LDA": 4.079, "one-shot HSE06": 3.459, "HSE06": 3.473}, {"member": "Hf0.5Zr0.5O2", "note": "It has left its phase, as it was cut. The bare film that its change counts from is only metastable, 0.21 J/m² over one that has left the phase, in r²SCAN+rVV10.", "r²SCAN+rVV10": 4.206, "r²SCAN": 4.037, "PBEsol": 3.643, "LDA": 4.227, "one-shot HSE06": 3.542, "HSE06": 3.553}], "agreement": {"margin": 0.03, "all methods": {"on_each_member's_sign": {"agree": 3, "disagree": 0}, "on_each_pair's_order": {"agree": 2, "disagree": 0, "too_close_to_tell": 1}}, "r²SCAN against r²SCAN+rVV10": {"on_each_member's_sign": {"agree": 3, "disagree": 0}, "on_each_pair's_order": {"agree": 2, "disagree": 0, "too_close_to_tell": 1}, "mean_difference": -0.167, "mean_absolute_difference_as_percent_of_the_mean_size": 4.1, "mean_absolute_difference_in_changes_between_members_as_percent_of_their_mean_size": 8.1}, "PBEsol against r²SCAN+rVV10": {"on_each_member's_sign": {"agree": 3, "disagree": 0}, "on_each_pair's_order": {"agree": 2, "disagree": 0, "too_close_to_tell": 1}, "mean_difference": -0.561, "mean_absolute_difference_as_percent_of_the_mean_size": 13.6, "mean_absolute_difference_in_changes_between_members_as_percent_of_their_mean_size": 39.6}, "LDA against r²SCAN+rVV10": {"on_each_member's_sign": {"agree": 3, "disagree": 0}, "on_each_pair's_order": {"agree": 2, "disagree": 0, "too_close_to_tell": 1}, "mean_difference": -0.00367, "mean_absolute_difference_as_percent_of_the_mean_size": 0.4, "mean_absolute_difference_in_changes_between_members_as_percent_of_their_mean_size": 32.9}, "one-shot HSE06 against r²SCAN+rVV10": {"on_each_member's_sign": {"agree": 3, "disagree": 0}, "on_each_pair's_order": {"agree": 2, "disagree": 0, "too_close_to_tell": 1}, "mean_difference": -0.665, "mean_absolute_difference_as_percent_of_the_mean_size": 16.2, "mean_absolute_difference_in_changes_between_members_as_percent_of_their_mean_size": 56.4}, "HSE06 against r²SCAN+rVV10": {"on_each_member's_sign": {"agree": 3, "disagree": 0}, "on_each_pair's_order": {"agree": 2, "disagree": 0, "too_close_to_tell": 1}, "mean_difference": -0.659, "mean_absolute_difference_as_percent_of_the_mean_size": 16.0, "mean_absolute_difference_in_changes_between_members_as_percent_of_their_mean_size": 69.1}}}, {"quantity": "the vacuum's level beside the polarisation's negative face, over that beside its positive one, in eV", "methods_and_checks": ["Single points, in VASP unless another code is named, on r²SCAN+rVV10 structures that the learned potential PET-MAD searched, at 0 K with static nuclei. One-shot HSE06 is HSE06's energy and levels on r²SCAN+rVV10's orbitals, without self-consistency. It hasn't been checked against measurements. A search with twice the effort, from another seed, found a lower form, by over 0.02 J/m², in 3 of 34 films with an ending or moved ions that keep their phase. The largest gain was 0.09 J/m², or 8% of their mean surface energy. The records give the forms so found, but a film with no such start may have missed as much."], "members": [{"member": "HfO2", "note": "It has left its phase, as it was cut. The bare film that its change counts from is only metastable, 0.27 J/m² over one that has left the phase, in r²SCAN+rVV10.", "r²SCAN+rVV10": -0.01, "r²SCAN": -0.01, "PBEsol": -0.01, "LDA": -0.01}, {"member": "ZrO2", "note": "It has left its phase, as it was cut. The bare film that its change counts from is only metastable, 0.24 J/m² over one that has left the phase, in r²SCAN+rVV10.", "r²SCAN+rVV10": -0.01, "r²SCAN": -0.01, "PBEsol": -0.01, "LDA": -0.01}, {"member": "Hf0.5Zr0.5O2", "note": "It has left its phase, as it was cut. The bare film that its change counts from is only metastable, 0.21 J/m² over one that has left the phase, in r²SCAN+rVV10.", "r²SCAN+rVV10": -0.07, "r²SCAN": -0.07, "PBEsol": -0.06, "LDA": -0.06}], "agreement": {"margin": 0.05, "all methods": {"on_each_member's_sign": {"agree": 1, "disagree": 0, "too_close_to_tell": 2}, "on_each_pair's_order": {"agree": 0, "disagree": 0, "too_close_to_tell": 3}}, "r²SCAN against r²SCAN+rVV10": {"on_each_member's_sign": {"agree": 1, "disagree": 0, "too_close_to_tell": 2}, "on_each_pair's_order": {"agree": 2, "disagree": 0, "too_close_to_tell": 1}, "mean_difference": 0.0, "mean_absolute_difference_as_percent_of_the_mean_size": null, "mean_absolute_difference_in_changes_between_members_as_percent_of_their_mean_size": null}, "PBEsol against r²SCAN+rVV10": {"on_each_member's_sign": {"agree": 1, "disagree": 0, "too_close_to_tell": 2}, "on_each_pair's_order": {"agree": 0, "disagree": 0, "too_close_to_tell": 3}, "mean_difference": 0.00333, "mean_absolute_difference_as_percent_of_the_mean_size": null, "mean_absolute_difference_in_changes_between_members_as_percent_of_their_mean_size": null}, "LDA against r²SCAN+rVV10": {"on_each_member's_sign": {"agree": 1, "disagree": 0, "too_close_to_tell": 2}, "on_each_pair's_order": {"agree": 0, "disagree": 0, "too_close_to_tell": 3}, "mean_difference": 0.00333, "mean_absolute_difference_as_percent_of_the_mean_size": null, "mean_absolute_difference_in_changes_between_members_as_percent_of_their_mean_size": null}}}]}